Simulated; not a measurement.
{"formula": "Cs2HgSeBr6", "space_group": "I4/mmm", "property": "orbital make-up of the electronic states", "method": {"name": "r²SCAN+rVV10, with Löwdin's projections of the states", "program": "our DFT code", "known_error": "In our tests on 61 crystals, our DFT code and VASP agreed within 0.05 eV on a centre and 1 point on a share nine times in ten, but another choice of orbitals often changes a share by 10 to 60% of itself, and typically moves a centre by 0.1 eV, or by 0.3 for an early metal's d and 0.7 for a metal's p."}, "notes": ["Our DFT code projects the states on free atoms' orbitals, made orthogonal by Löwdin's method, and our own script averages over energy, so counts and shares are approximate.", "A shell's centre is the mean energy of the middle 80% of its filled states, over all its element's atoms, and its marks are the means around their 10% and 90% points. Its count includes its share of the bonds, so a formally empty shell has one too.", "Energies are from the valence-band top, and states are counted down to −17 eV. A shell may have gaps between its marks, so its centre is a mean and needn't be a level. Weight in a distant band can pull a mark far out, and the centre too.", "The shares of the highest filled and the lowest empty state are means over any states that are degenerate with them. Those within 0.3 eV can differ, since a flatter band nearby can outweigh that state.", "The rest of the states lies in shells that aren't named, such as most elements' outer s, or in no orbital, as between the atoms. Most metals' empty p shells aren't projected on, so their neighbours' counts and shares take in part of that weight.", "The empty d shell of Cs isn't projected on, so the other atoms' shares take in part of that weight.", "These states are calculated without spin–orbit coupling, which would split Br 4p, Cs 5p, Hg 5d and Se 4p.", "The remaining notes are on the crystal's structure and ground state.", "The gap of a halide in r²SCAN+rVV10 is typically 25 to 35% too narrow, by our tests."], "structure": {"cell": {"a": 7.908, "c": 11.422}, "sites": [["Cs", "4d", 0, 0.5, 0.25], ["Hg", "2a", 0, 0, 0], ["Se", "2b", 0, 0, 0.5], ["Br", "4e", 0, 0, 0.2186], ["Br", "8h", 0.269, 0.269, 0]], "relaxed_in": "r²SCAN+rVV10", "starting_structure": "a calculated one from the Alexandria database"}, "values": {"filled_shells": {"Cs 5p": {"electrons_per_atom": 6.0, "centre_eV": -7.93, "lower_mark_eV": -8.0, "upper_mark_eV": -7.9}, "Hg 5d": {"electrons_per_atom": 9.9, "centre_eV": -6.84, "lower_mark_eV": -7.4, "upper_mark_eV": -5.7}, "Se 4p": {"electrons_per_atom": 3.7, "centre_eV": null, "lower_mark_eV": null, "upper_mark_eV": -0.2}, "Br 4p": {"electrons_per_atom": 5.5, "centre_eV": -2.46, "lower_mark_eV": -4.9, "upper_mark_eV": -1.5}}, "shares_within_0.3_eV_of_the_valence_band_top_percent": {"Se 4p": 59, "Br 4p": 35, "the rest": 7}, "shares_within_0.3_eV_of_the_conduction_band_bottom_percent": {"Br 4p": 43, "Se 4p": 30, "Hg 5d": 4, "the rest": 24}, "shares_of_the_highest_filled_state_percent": {"Se 4p": 66, "Br 4p": 31, "the rest": 4}, "shares_of_the_lowest_empty_state_percent": {"Br 4p": 45, "Se 4p": 22, "Hg 5d": 5, "the rest": 28}}, "ground_state": {"method": "r²SCAN+rVV10", "program": "our DFT code", "energy_above_hull_meV_per_atom": 41, "magnetic_order": "none"}, "notes_on_the_results": {"notes": ["Part of Se 4p lies far down, among the s bands, which pull its lower mark down to −8.3 eV, and can pull its centre too, which comes out at −3.31 eV, so neither is given as a value.", "The highest energy at which Cs 5p holds most of the states is −7.85 eV, and the next band begins 0.35 eV above that."]}, "run_times": {"this_property": ["Our DFT code, r²SCAN+rVV10 single point with density of states (10 atoms, 5×5×5 k-mesh, 10×10×10 k-mesh for the density of states): 9 s on 16 vCPUs (AMD EPYC)."]}}